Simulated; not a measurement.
{"material": "amorphous Ge₂₆Se₇₄", "family": "infrared chalcogenide glasses", "design": {"base": "Se", "second": "Ge", "second_percent": 26, "third": null, "third_percent": 0, "fourth": null, "fourth_percent": 0}, "nominal_atomic_percent": {"Ge": 26.0, "Se": 74.0}, "method": "One cell of this glass, which learned potentials quenched from the melt and DFT then relaxed. One cell's values scatter about the glass's. The melts were cooled under a load, which was chosen to bring six trial glasses near their measured densities. So fast a quench leaves more disorder than a real glass has, and the composition may really crystallise or unmix. VASP then calculated the cells in r²SCAN+rVV10 at one k-point, without spin. A cell counts as relaxed if no force is over 0.15 eV/Å. A learned potential proposes how the ions follow a strain or a field, and directions in which it slides are pinned. That can leave one cell's modulus a fifth too high. The moduli are Voigt's averages, an upper bound. Neighbours are counted within 0.4 Å of the sum of their covalent radii but not across four-membered rings, and their means are over the atoms. The mean bond length averages each kind of bond's median. The formation energy is from the elements' crystals and molecules, whose runs had their own cutoff and k-meshes, with no correction. The electrons' responses are plain r²SCAN's. The spectrum is of independent electrons on a finer mesh, with the empty bands raised by HSE06's shift. Tauc's line is fitted where α is 100,000 to 400,000 per cm. The index is at 1550 nm, from that spectrum alone. The index leaves out the defects' absorption, below the Tauc gap or under 0.25 eV in r²SCAN. A nearly gapless cell's index can be a fifth from the others'.", "check_against_measurements": {"summary": "Against measurements on chalcogenide films and glasses, this method's mean error, and its root-mean-square error in a change, were: density 3% low and 4% (32 cases, and 1 with no value); Young's modulus 14% low and 20% (32 cases); index 7% high and 11% (18 cases); dielectric constant κ 4% high and 24% (8 cases, and 2 with no value); Tauc gap 22% low and 29% (27 cases). Over amorphous materials of all sorts, they were 1% high and 2% for 50 bond lengths, and 1% high and 13% for 53 coordination numbers. Between like materials the Tauc gap did no better than predicting no change. There were too few cases to judge dielectric constant κ. No formation energy or thermal conductivity was compared.", "properties": {"density": {"bar": "met", "least_change_taken_as_resolved": "10%"}, "Young's modulus": {"bar": "missed, with an error in a change of 20%, against a bar of 13% and 44% for predicting no change", "least_change_taken_as_resolved": "22%"}, "refractive index": {"bar": "missed, with an error in a change of 11%, against a bar of 3.5% and 22% for predicting no change", "least_change_taken_as_resolved": "13%"}, "mean bond length": {"bar": "missed, with an error in a change of 2.7% among films, against a bar of 2% and 22% for predicting no change", "least_change_taken_as_resolved": "4%"}, "mean coordination number": {"bar": "missed, with an error in a change of 13% (15% among films), against a bar of 10% and 69% for predicting no change", "least_change_taken_as_resolved": "17%"}}, "failed": {"Tauc gap, between like materials": "an error in a change of 29%, against a bar of 9% and 24% for predicting no change"}}, "atoms_in_the_cell": {"Ge": 26, "Se": 74}, "density_g_per_cm3": 4.157, "youngs_modulus_gpa": 15.234, "mean_coordination": 2.52, "mean_bond_length_angstrom": 2.377, "formation_energy_ev_per_atom": -0.152, "bulk_modulus_gpa": 11.278, "shear_modulus_gpa": 5.975, "failures": [], "structure_from_the_learned_potential": {"cubic_cell_side_angstrom": 14.496, "positions_angstrom": {"Ge": [[10.33, 11.172, 6.485], [8.933, 6.084, 8.879], [3.46, 10.334, 8.081], [12.224, 1.307, 11.475], [5.859, 1.648, 4.753], [7.828, 13.252, 4.133], [0.705, 9.074, 12.029], [2.906, 1.698, 13.063], [2.637, 7.626, 1.888], [7.864, 12.105, 12.91], [0.052, 6.091, 3.851], [8.219, 4.372, 3.223], [13.628, 3.342, 2.788], [10.578, 4.362, 11.466], [4.892, 13.505, 13.954], [2.962, 4.624, 12.228], [7.418, 6.481, 5.773], [11.525, 12.835, 3.42], [12.364, 9.859, 11.374], [0.598, 0.529, 10.562], [1.701, 11.954, 5.488], [6.206, 8.287, 8.683], [0.276, 14.368, 3.281], [9.638, 9.771, 13.659], [3.143, 7.561, 10.183], [10.968, 2.637, 0.179]], "Se": [[4.055, 2.715, 11.27], [9.617, 7.245, 5.291], [5.474, 1.419, 7.147], [10.18, 13.53, 6.949], [12.271, 0.853, 13.779], [5.501, 10.459, 9.261], [11.859, 10.251, 8.0], [7.92, 13.788, 6.453], [3.61, 5.584, 1.134], [7.006, 13.087, 0.382], [10.212, 2.15, 10.666], [13.981, 10.988, 12.745], [3.73, 11.172, 2.082], [7.388, 10.8, 4.214], [12.939, 7.724, 4.493], [0.392, 7.271, 13.554], [11.389, 2.559, 2.531], [11.108, 8.263, 12.608], [7.827, 9.251, 2.384], [4.231, 1.091, 0.415], [4.966, 13.519, 11.538], [5.648, 7.927, 6.388], [5.708, 14.074, 3.531], [13.022, 13.864, 10.385], [1.649, 5.769, 10.607], [12.491, 12.403, 1.299], [3.862, 11.084, 5.874], [8.47, 5.328, 11.103], [7.301, 13.549, 11.132], [13.936, 5.395, 1.667], [2.465, 8.18, 8.004], [4.105, 2.934, 3.848], [14.164, 9.076, 5.934], [8.105, 2.423, 4.576], [11.194, 5.871, 8.191], [8.208, 10.061, 6.399], [1.668, 14.228, 12.503], [7.547, 4.805, 7.457], [4.578, 9.014, 1.843], [10.291, 5.273, 4.097], [0.648, 8.617, 0.986], [7.877, 4.248, 0.854], [4.339, 4.426, 5.666], [14.103, 2.827, 10.828], [0.309, 12.535, 1.756], [9.546, 13.934, 2.686], [3.28, 11.789, 14.354], [12.888, 14.28, 4.727], [10.215, 12.063, 13.224], [1.435, 3.458, 13.642], [8.632, 2.153, 0.162], [0.69, 1.774, 1.939], [11.475, 4.714, 13.644], [2.091, 11.897, 9.181], [4.452, 6.012, 13.491], [14.2, 4.013, 4.993], [9.928, 9.031, 1.425], [13.642, 3.247, 8.506], [14.383, 1.254, 7.436], [10.906, 11.172, 10.042], [13.945, 8.699, 10.028], [2.212, 14.1, 4.599], [1.863, 0.857, 8.582], [8.533, 8.451, 9.002], [12.215, 5.651, 10.313], [3.66, 2.948, 7.335], [5.323, 6.638, 10.156], [11.158, 10.711, 4.329], [0.435, 11.891, 7.527], [7.419, 9.781, 12.792], [2.248, 6.939, 4.131], [0.292, 10.604, 4.133], [3.024, 9.373, 11.719], [6.496, 5.915, 3.672]]}}, "structure_relaxed_by_dft": {"cubic_cell_side_angstrom": 14.563, "positions_angstrom": {"Ge": [[10.299, 11.203, 6.521], [8.812, 5.87, 9.085], [3.562, 10.372, 8.197], [12.347, 1.178, 11.625], [6.124, 1.61, 4.571], [7.851, 13.021, 4.044], [0.595, 9.067, 12.121], [2.879, 1.764, 13.136], [2.537, 7.772, 1.893], [7.945, 12.351, 12.744], [0.047, 6.093, 3.955], [8.374, 4.586, 3.403], [13.749, 3.297, 2.844], [10.613, 4.211, 11.611], [4.999, 13.739, 13.878], [2.887, 4.702, 12.341], [7.41, 6.663, 5.924], [11.567, 12.794, 3.467], [12.326, 9.892, 11.353], [0.667, 0.477, 10.6], [1.785, 11.96, 5.568], [6.278, 8.278, 8.903], [0.302, 14.354, 3.317], [9.552, 9.821, 13.534], [3.122, 7.629, 10.347], [11.066, 2.601, 0.277]], "Se": [[3.957, 2.81, 11.311], [9.445, 7.726, 5.42], [5.694, 1.404, 6.957], [10.227, 13.605, 6.766], [12.367, 0.789, 13.947], [5.561, 10.464, 9.461], [12.001, 10.461, 8.005], [7.936, 13.794, 6.327], [3.45, 5.678, 1.198], [7.163, 13.507, 0.108], [10.339, 1.991, 10.79], [13.901, 10.958, 12.832], [3.98, 11.243, 2.006], [7.618, 10.647, 3.935], [13.03, 7.661, 4.808], [0.275, 7.263, 13.66], [11.505, 2.536, 2.615], [10.991, 8.281, 12.494], [7.433, 10.376, 1.515], [4.263, 1.184, 0.379], [4.992, 13.674, 11.451], [5.587, 7.961, 6.645], [5.874, 14.141, 3.317], [13.173, 13.84, 10.471], [1.578, 5.859, 10.721], [12.583, 12.388, 1.347], [3.943, 11.055, 5.957], [8.382, 4.893, 11.234], [7.302, 13.764, 10.944], [13.996, 5.384, 1.763], [2.473, 8.255, 8.163], [4.4, 2.956, 3.662], [14.381, 9.078, 6.056], [8.355, 2.457, 4.482], [11.009, 5.406, 8.32], [8.22, 10.254, 6.674], [1.715, 14.315, 12.588], [7.492, 4.806, 7.445], [4.585, 9.006, 1.734], [10.279, 5.582, 4.457], [0.473, 8.636, 1.005], [8.215, 4.539, 0.986], [4.415, 4.368, 5.555], [14.189, 2.762, 10.919], [0.32, 12.499, 1.812], [9.618, 13.884, 2.69], [3.433, 11.979, 14.387], [12.957, 14.303, 4.719], [10.263, 12.119, 13.236], [1.397, 3.504, 13.772], [8.676, 2.358, 0.325], [0.752, 1.724, 2.007], [11.623, 4.632, 13.728], [2.252, 12.032, 9.235], [4.408, 6.012, 13.648], [14.346, 3.964, 5.052], [9.369, 9.052, 1.18], [13.778, 3.2, 8.59], [14.414, 1.2, 7.54], [10.951, 11.289, 10.014], [13.95, 8.703, 10.078], [2.27, 14.077, 4.599], [1.882, 0.789, 8.589], [8.584, 8.21, 9.336], [12.104, 5.603, 10.377], [3.765, 2.792, 7.124], [5.297, 6.705, 10.422], [11.302, 10.68, 4.42], [0.548, 11.925, 7.632], [7.365, 10.064, 12.554], [2.241, 6.986, 4.136], [0.344, 10.617, 4.229], [2.928, 9.423, 11.901], [6.557, 6.055, 3.787]]}}, "run_times": ["melt and quench on a learned NEP in LAMMPS, and an anneal on PET-MAD-S 1.6, 6 runs (100 atoms): 993 to 1,116 s each on 4 vCPUs (AMD EPYC).", "r²SCAN+rVV10 relaxation in VASP, 6 runs (100 atoms): 371 to 2,393 s each on 16 vCPUs (AMD EPYC, Intel Xeon).", "r²SCAN response to a field in VASP, 4 runs (100 atoms): 1,391 to 3,781 s each on 16 vCPUs (AMD EPYC, Intel Xeon).", "r²SCAN+rVV10 force constants in VASP, 4 runs (100 atoms): 448 to 1,057 s each on 16 vCPUs (AMD EPYC, Intel Xeon).", "r²SCAN+rVV10 elastic constants in VASP, 6 runs (100 atoms): 624 to 1,967 s each on 16 vCPUs (AMD EPYC, Intel Xeon).", "HSE06 levels in VASP, 4 runs (100 atoms): 123 to 212 s each on 16 vCPUs (AMD EPYC, Intel Xeon).", "r²SCAN optical spectrum in VASP, 4 runs (100 atoms): 357 to 948 s each on 16 vCPUs (AMD EPYC, Intel Xeon)."]}